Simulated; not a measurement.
{"formula": "ZnInGaTe2Se2", "space_group": "C2", "property": "large polarons", "method": {"name": "r²SCAN+rVV10, by Fröhlich's model and Feynman's solution of it, from the band masses, the Born charges and the vibrations at Γ, with the response to a field in r²SCAN", "program": "dft", "known_error": "In our tests on six simple semiconductors and halides, the electrons' coupling lay within 20% of the value that follows from measurements in five (listed by Devreese, arXiv:cond-mat/0004497) and was half of it in CuCl (whose measured phonon we took from memory), and holes, edges of d or f bands and compounds of Pb, Bi or Po weren't tested."}, "notes": ["Spin–orbit coupling is left out. Where an edge is made of the levels of In or Te or Se, other than s levels, it can change that carrier's mass severalfold, and the other values change with the mass.", "Masses are in electron masses, at the polar phonons' energy from each band edge, and α is the Fröhlich coupling. The model leaves out short-range forces, which can trap a carrier whatever its α.", "Here k is in the reciprocal vectors of the cell that is given.", "The remaining notes are on the crystal's structure and ground state.", "The gap in r²SCAN+rVV10 is typically 20 to 30% too narrow, by our tests.", "With spin–orbit coupling a gap in r²SCAN+rVV10 is usually too narrow, so it needn't be nearer the real one than the gap without."], "caution": "Some of these results are doubtful; see the notes after them.", "structure": {"cell": {"a": 8.259, "b": 11.351, "c": 5.954, "beta": 133.82}, "sites": [["Zn", "2a", 0, 0, 0], ["In", "2a", 0, 0.503, 0], ["Ga", "2b", 0, 0.7655, 0.5], ["Te", "4c", 0.2184, 0.1463, 0.4764], ["Se", "4c", 0.2372, 0.8701, 0.9943]], "relaxed_in": "r²SCAN+rVV10", "starting_structure": "a calculated one from the Open Quantum Materials Database"}, "values": {"electron_frohlich_coupling": null, "electron_polaron_binding_meV": null, "electron_polaron_mass_m_e": null, "hole_frohlich_coupling": 0.594, "hole_polaron_binding_meV": 14, "hole_polaron_mass_m_e": 0.34, "mean_longitudinal_polar_phonon_meV": 24}, "ground_state": {"method": "r²SCAN+rVV10", "program": "dft", "energy_above_hull_meV_per_atom": 28, "magnetic_order": "none"}, "notes_on_the_results": {"notes": ["ε∞ is 7.80 and ε₀ is 10.9, and 1/ε∞ − 1/ε₀, as a mean over directions, is 0.0364. The longitudinal polar modes that screen most lie between 11 and 31 meV.", "Electrons, at the zone-boundary point k = (1, 0, −0.5): the conductivity mass is 0.22, and α uses ⟨√m⟩² = 0.22. Summed over the polar modes, α is 0.42, and with a mean phonon of 24 meV the length √(ħ/2mω) is 26.9 Å. The polaron is bound by 10.0 meV, and its mass is 0.23. None of these numbers for the electrons counts as a value, since in r²SCAN+rVV10 another valley at Γ, or a flat stretch of the band, lies within 0.05 eV of their edge, and the model leaves that out.", "Holes, at Γ: the conductivity mass is 0.29, and α uses ⟨√m⟩² = 0.43. Summed over the polar modes, α is 0.59, and with a mean phonon of 24 meV the length √(ħ/2mω) is 19.4 Å. The polaron is bound by 14.1 meV, and its mass is 0.34. With the band's anisotropy, the coupling is taken to add to the polaron's mass as α = 0.90 would in a round band. By direction and band, the masses run from about 0.11 to 2.3 or more, so one mass stands for them only roughly.", "With so narrow a calculated gap, ε∞ and a light band's mass can be far off, and the polarons' values with them."]}, "run_times": {"this_property": ["r²SCAN+rVV10 finite-difference Γ-point phonons with their ground state (7 atoms, 128 k-points): 1.7 min on 16 vCPUs (AMD EPYC).", "r²SCAN DFPT permittivity and Born charges with their ground state (7 atoms, 128 k-points, 432-point k-mesh for the density and further k-points of its own for the field's response): 72 s on 16 vCPUs (AMD EPYC).", "r²SCAN+rVV10 single point with band energies, 2 runs (7 atoms, 48 k-points, bands at 105 k-points): 9 to 32 s each on 16 vCPUs.", "r²SCAN+rVV10 single point with band energies, 2 runs (7 atoms, 48 k-points, bands at 5 k-points): 11 to 13 s each on 4 vCPUs (Intel Xeon).", "Together these used 59 vCPU-minutes."]}}